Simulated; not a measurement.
{"formula": "Sr4Ti3IrO12", "space_group": "P4/m", "property": "Bader charges", "method": {"name": "r²SCAN, with Bader's analysis of the density", "program": "our DFT code", "known_error": "In our tests on over 100 crystals, our DFT code's and VASP's mean charges of an element differed by 0.01 e in the median, and by about 0.3 e at most, in perchlorates, where our DFT code's match a calculation with all the electrons."}, "notes": ["Sites are numbered by element in the order of the structure's list, and are given only where an element's atoms differ by 0.05 e or more.", "A Bader charge is not an oxidation state: in a salt it's usually smaller, and in an alloy it also counts how the atoms share the space.", "Our own script averages the atoms' charges, and gives any maximum of the density on a bond between two like atoms of a non-metal or metalloid to those atoms.", "The values leave out spin–orbit coupling.", "The remaining notes are on the crystal's structure and ground state.", "The ground state's band edges weren't searched for again with spin–orbit coupling, so its gap with that may be too wide. The ground state's two gaps alone don't show whether spin–orbit coupling has inverted the bands.", "With spin–orbit coupling a gap in r²SCAN is usually too narrow, unless the bands are inverted, so it needn't be nearer the real one than the gap without.", "The magnetic orders were compared without spin–orbit coupling, which is strong on Ir, and can change which is lowest.", "r²SCAN can choose the wrong magnetic order, or give one to a crystal that really has none."], "caution": "The crystal's structure or ground state is in some doubt; see the notes after the results.", "values": {"mean_charges_e": {"Sr": 1.63, "Ti": 2.31, "Ir": 1.84, "O": -1.28}, "charges_of_unlike_sites_e": {"O1": -1.34, "O2": -1.24, "O3": -1.33, "O4": -1.21}, "mean_basin_volumes_Å3": {"Sr": 15.4, "Ti": 6.7, "Ir": 11.5, "O": 12.2}}, "structure": {"cell": {"a": 5.506, "c": 7.903}, "sites": [["Sr", "4i", 0, 0.5, 0.2444], ["Ti", "1a", 0, 0, 0], ["Ti", "1b", 0, 0, 0.5], ["Ti", "1c", 0.5, 0.5, 0], ["Ir", "1d", 0.5, 0.5, 0.5], ["O", "2g", 0, 0, 0.2496], ["O", "2h", 0.5, 0.5, 0.2441], ["O", "4j", 0.2306, 0.2676, 0], ["O", "4k", 0.2246, 0.7278, 0.5]], "relaxed_in": "r²SCAN", "starting_structure": "a calculated one from the Open Quantum Materials Database"}, "ground_state": {"method": "r²SCAN", "program": "our DFT code", "energy_above_hull_meV_per_atom": 0, "magnetic_order": "antiferromagnetic"}, "notes_on_the_results": {"notes": ["The remaining notes are on the crystal's structure and ground state.", "The crystal's relaxation began in space group P-1 with 20 atoms in the primitive cell, and ended within 0.03 Å of the higher symmetry of space group P4/m.", "Without a U, the gap in r²SCAN of a compound with moments on an open d shell can be several times too narrow.", "Spin–orbit coupling takes the ground state's largest spin moment from 0.37 to 0.09 μB."]}, "run_times": {"this_property": ["Our DFT code, r²SCAN single point with Bader charges (40 atoms, 200 k-points, spin-polarised): 2.2 min on 16 vCPUs (AMD EPYC)."]}}